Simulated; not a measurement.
{"formula": "Cu2HgSiTe3Se", "space_group": "Cm", "property": "Seebeck coefficient against doping and temperature", "of": {"carriers": "holes"}, "method": {"name": "Boltzmann equation at a constant relaxation time, on r²SCAN's bands with spin–orbit coupling and without rVV10", "program": "Our DFT code and BoltzTraP2 26.3.1", "known_error": "In our tests on six undoped semimetals at 300 K, it had the wrong sign in four, and missed the measured coefficients by 9 to 177 μV/K. In later tests with our DFT code on ScAs and WSi₂, whose bands overlap by over 1 eV, it had the right signs, and missed their small coefficients by up to 7 μV/K. In our tests on 18 doped crystals with gaps under 1 eV in r²SCAN, it missed 76 measured coefficients by 24 μV/K in the median, and nine in ten by under 100."}, "notes": ["BoltzTraP2 interpolated the bands from 441 k-points that symmetry leaves distinct, and misses further points near the edges by about 2 meV.", "The undoped values hang on the gap, and the coefficient above all on the assumption that electrons and holes have the same relaxation time.", "Each mass is that of one parabolic band with as many holes and the same conductivity or Seebeck coefficient. Those are of the holes alone, and count the undoped crystal's own among them.", "The values without an axis are for grains of all orientations side by side. In so low a symmetry the axes are the conductivity's principal ones, which are found anew at each doping and temperature.", "While one sign of carrier conducts, the coefficient depends on how the relaxation time changes with energy, and not on its length. The second set of values has scattering in proportion to the density of states, which in doped crystals missed measurements by more, nearly always falling short, and sometimes had the wrong sign.", "Doping only moves the Fermi level in the static crystal's bands, which is crude at 10²¹ per cm³. Phonon drag and polarons are left out, and whether the crystal can be so doped or so heated isn't calculated.", "The remaining notes are on the crystal's structure and ground state.", "r²SCAN+rVV10 puts Cu's and Ag's filled d levels too high, so such a compound's gap is typically 0.6 to 1.1 eV too narrow, and can close.", "With spin–orbit coupling a gap in r²SCAN+rVV10 is usually too narrow, so it needn't be nearer the real one than the gap without."], "caution": "Some of these results are doubtful; see the notes after them.", "values": {"net_doping_per_cm3": [1e+18, 1e+19, 1e+20, 1e+21], "seebeck_coefficient_microvolt_per_K": {"300 K": [82, 185, 90, 43], "600 K": [-45, 102, 164, 84], "900 K": [-60, -8, 195, 119]}, "seebeck_coefficient_with_scattering_by_density_of_states_microvolt_per_K": {"300 K": [-95, 68, 28, -1], "600 K": [-123, -101, 39, 4], "900 K": [-107, -110, -32, 12]}, "seebeck_coefficient_by_axis_microvolt_per_K": {"best conducting": {"300 K": [182, 178, 78, 34], "600 K": [-15, 152, 148, 71], "900 K": [-61, 5, 186, 104]}, "second": {"300 K": [-20, 191, 102, 48], "600 K": [-89, 52, 178, 92], "900 K": [-87, -41, 199, 128]}, "third": {"300 K": [-49, 215, 111, 50], "600 K": [-37, 53, 193, 97], "900 K": [-19, 15, 212, 133]}}, "conductivity_over_relaxation_time_1e18_per_ohm_m_s": {"300 K": [0.21, 0.79, 5.4, 37], "600 K": [1.1, 1.1, 5.0, 36], "900 K": [2.7, 2.5, 4.9, 33]}, "conductivity_over_relaxation_time_by_axis_1e18_per_ohm_m_s": {"best conducting": {"300 K": [0.33, 1.6, 9.1, 48], "600 K": [1.4, 1.7, 8.1, 45], "900 K": [3.5, 3.3, 7.2, 42]}, "second": {"300 K": [0.18, 0.52, 4.2, 34], "600 K": [1.1, 0.98, 4.1, 33], "900 K": [2.8, 2.5, 4.2, 31]}, "third": {"300 K": [0.11, 0.29, 2.9, 29], "600 K": [0.72, 0.68, 2.9, 28], "900 K": [1.8, 1.8, 3.2, 26]}}, "undoped_seebeck_coefficient_microvolt_per_K": {"300 K": -53, "600 K": -62, "900 K": -66}, "undoped_seebeck_coefficient_with_scattering_by_density_of_states_microvolt_per_K": {"300 K": -148, "600 K": -123, "900 K": -106}, "undoped_seebeck_coefficient_by_axis_microvolt_per_K": {"best conducting": {"300 K": 33, "600 K": -39, "900 K": -68}, "second": {"300 K": -135, "600 K": -102, "900 K": -92}, "third": {"300 K": -97, "600 K": -43, "900 K": -23}}, "undoped_conductivity_over_relaxation_time_1e18_per_ohm_m_s": {"300 K": 0.21, "600 K": 1.1, "900 K": 2.7}, "undoped_conductivity_over_relaxation_time_by_axis_1e18_per_ohm_m_s": {"best conducting": {"300 K": 0.28, "600 K": 1.4, "900 K": 3.5}, "second": {"300 K": 0.22, "600 K": 1.2, "900 K": 2.8}, "third": {"300 K": 0.13, "600 K": 0.74, "900 K": 1.8}}, "undoped_carriers_of_each_sign_per_cm3": {"300 K": 8e+17, "600 K": 5.3e+18, "900 K": 1.5e+19}, "fermi_level_below_the_valence_band_top_eV": {"300 K": [-0.03, 0.03, 0.14, 0.38], "600 K": [-0.07, -0.03, 0.11, 0.36], "900 K": [-0.11, -0.08, 0.06, 0.33]}, "conductivity_mass_in_electron_masses": {"300 K": [0.32, 0.36, 0.52, 0.76], "600 K": [0.47, 0.48, 0.56, 0.79], "900 K": [0.59, 0.59, 0.64, 0.85]}, "seebeck_mass_in_electron_masses": {"300 K": [0.38, 0.42, 0.69, 1.4], "600 K": [0.6, 0.62, 0.78, 1.5], "900 K": [0.84, 0.85, 0.95, 1.5]}, "highest_power_factor_over_relaxation_time_1e10_W_per_m_K2_s": {"300 K": 6.7, "600 K": 25, "900 K": 47}, "doping_at_that_power_factor_per_cm3": {"300 K": 1e+21, "600 K": 1e+21, "900 K": 1e+21}, "seebeck_coefficient_at_that_power_factor_microvolt_per_K": {"300 K": 43, "600 K": 84, "900 K": 119}, "with_a_coefficient_of_at_least_100_microvolt_per_K": {"highest_power_factor_over_relaxation_time_1e10_W_per_m_K2_s": {"300 K": 4.2, "600 K": 21}, "doping_at_that_power_factor_per_cm3": {"300 K": 7e+19, "600 K": 5e+20}, "seebeck_coefficient_at_that_power_factor_microvolt_per_K": {"300 K": 101, "600 K": 100}}, "gap_of_these_bands_eV": 0.07}, "structure": {"cell": {"a": 8.51, "b": 8.543, "c": 7.121, "beta": 126.05}, "sites": [["Cu", "4b", 0, 0.2365, 0], ["Hg", "2a", 0.5011, 0, 0.4891], ["Si", "2a", 0.0069, 0, 0.4757], ["Te", "2a", 0.6368, 0, 0.2091], ["Te", "4b", 0.1328, 0.2275, 0.7585], ["Se", "2a", 0.0989, 0, 0.2275]], "relaxed_in": "r²SCAN+rVV10", "starting_structure": "a calculated one from the Open Quantum Materials Database"}, "ground_state": {"method": "r²SCAN+rVV10", "program": "our DFT code", "energy_above_hull_meV_per_atom": 23, "magnetic_order": "none"}, "repeats": [{"of": "Boltzmann transport at a constant relaxation time", "report": ["It rests on VASP's bands in r²SCAN, with spin–orbit coupling. Only the bands were repeated. Any amount by which they were moved apart is set by the first code's gaps, and is unchecked. The interpolation, the sums and what is assumed of the scattering are the same for both codes.", "The bands then have a gap of 0.05 eV.", "At the same dopings, the Seebeck coefficients in μV/K are 57, 182, 90 and 43 at 300 K; −45, 87, 164 and 85 at 600 K; −60, −11, 191 and 120 at 900 K.", "Undoped, the coefficient is −48 at 300 K; −60 at 600 K; −65 at 900 K.", "The doped conductivities over the relaxation time, in 10¹⁸/(Ω m s), are 0.25, 0.8, 5.4 and 37 at 300 K; 1.2, 1.2, 5.0 and 36 at 600 K; 2.9, 2.7, 4.9 and 33 at 900 K."], "run_times": {"this_calculation": ["BoltzTraP2, band interpolation and Boltzmann transport (8 atoms, 10 bands, 441 irreducible k-points): 30 s on 4 vCPUs (AMD EPYC).", "BoltzTraP2, band interpolation and search for valleys (8 atoms, 10 bands, 441 irreducible k-points): 27 s on 4 vCPUs (AMD EPYC)."]}}], "notes_on_the_results": {"notes": ["The undoped crystal's own electrons and holes change the coefficient by 10 μV/K or more up to 10¹⁸ per cm³ at 300 K, up to 10¹⁹ at 600 K and up to 10²⁰ at 900 K, and the second set's often at heavier doping and lower temperature too. Those values, of which some even have their sign reversed, hang on the gap, and on giving electrons and holes the same relaxation time. r²SCAN usually makes a gap too narrow. HSE06 gives these bands a gap of 0.59 eV.", "The bands have a gap of 0.07 eV, against a gap of 0.16 eV without spin–orbit coupling. A narrow gap or an overlap can change much with the method, and these results with it.", "Within 0.3 eV of their top, the valence bands have maxima at Γ (one valley).", "The highest power factor is sought among the dopings of 10¹⁷ to 10²¹ per cm³ that give the coefficient the carriers' own sign, and leave the Fermi level within 0.5 eV of the gap. At 300, 600 and 900 K it is still rising at one of those limits. At 300 and 600 K its coefficient is under 100 μV/K in size, so the carriers' own conduction of heat would leave a poor thermoelectric."]}, "run_times": {"this_property": ["Our DFT code, r²SCAN single point, 2 runs (8 atoms): 12 s (48 k-points) and 28 s (200 k-points) on 4 vCPUs (AMD EPYC).", "Our DFT code, r²SCAN single point with band energies (8 atoms, 5×5×5 k-mesh, bands at 172 k-points): 15 s on 16 vCPUs (AMD EPYC).", "Our DFT code, r²SCAN single point with band energies, 2 runs (8 atoms, 5×5×5 k-mesh): 20 s (bands at 10 k-points) and 20 s (bands at 5 k-points) on 4 vCPUs (AMD EPYC).", "Our DFT code, r²SCAN+SOC single point with band energies, 4 runs (8 atoms, 100 k-points): from 37 s (bands at 63 k-points) to 89 s (bands at 175 k-points) on 16 vCPUs (AMD EPYC), summing to 4.3 min.", "BoltzTraP2, band interpolation and Boltzmann transport (8 atoms, 10 bands, 441 irreducible k-points): 20 s on 4 vCPUs (AMD EPYC).", "BoltzTraP2, band interpolation and search for valleys (8 atoms, 10 bands, 441 irreducible k-points): 19 s on 4 vCPUs (AMD EPYC).", "Together these used 81 vCPU-minutes."]}}